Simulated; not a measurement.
{"formula": "CuSnOS", "space_group": "P4/nmm", "property": "optical response and colour of a metal", "method": {"name": "r²SCAN+rVV10", "program": "dft", "known_error": "In our tests on 21 metals, its reflectance near 633 nm missed the measured one by 4 percentage points in the median, but by 19 to 28 in copper, TiN and AuAl₂, and in an earlier test by 38 in VN."}, "notes": ["The spectrum is that of independent particles, without local fields or spin–orbit coupling. The free electrons' damping isn't calculated, but taken as 0.1 eV. The transitions between bands are smeared by 0.1 eV, and their lifetimes, which would smooth peaks and dips, are left out.", "A reflectance is a flat surface's at normal incidence, and the colour is that of its mirror reflection in daylight. They and ε are means over polarisations. The film is free-standing and has that mean ε, and the sunlight is AM1.5G. The sphere is far smaller than the wavelength, and a value for a range is a mean over photon energy. The dip is the lowest clear local minimum from 390 to 750 nm, and its place is only rough.", "r²SCAN+rVV10 puts the filled d bands of Cu too high, so any transitions from them begin too low, in a true metal by some tenths of an eV. Local fields would change ε most for light polarised perpendicular to its layers.", "The lowest plasmon is taken as the first energy at which ε₁ rises through zero with an ε₂ under 2, or under 5 if that zero is sharp. The strongest peak of energy loss can lie far higher. Over 8 eV ε₁ often grazes zero, so the plasmon can be many eV wide, and another zero could have counted. Its energy hasn't been tested against measurement."], "structure": {"origin_choice": 2, "cell": {"a": 3.526, "c": 12.693}, "sites": [["Cu", "2c", 0.25, 0.25, 0.4201], ["Sn", "2c", 0.25, 0.25, 0.902], ["O", "2a", 0.75, 0.25, 0], ["S", "2c", 0.25, 0.25, 0.6015]], "relaxed_in": "r²SCAN+rVV10", "starting_structure": "a calculated one from the Open Quantum Materials Database"}, "values": {"unscreened_plasma_energy_of_free_electrons_eV": 3.23, "least_unscreened_plasma_energy_over_polarisations_eV": 0.68, "polarisation_of_plasmon_and_onset": "across c", "lowest_plasmon_eV": 10.57, "interband_onset_eV": null, "reflectance_percent": {"450 nm": 19, "550 nm": 12, "633 nm": 9, "650 nm": 11}, "permittivity_at_633_nm": {"ε1": 1.6, "ε2": 1.7}, "dip_in_reflectance": {"wavelength_nm": 600, "reflectance_percent": 8}, "interband_ε2": {"0.5 eV": 5.7, "0.75 eV": 6.7, "1 eV": 5.1, "1.25 eV": 2.9, "1.5 eV": 3.4, "2 eV": 1.4, "3 eV": 2.2, "5 eV": 4.3}, "colour_CIELAB": {"L*": 41, "a*": -3, "b*": -15, "C*": 15}, "sunlight_absorbed_by_an_opaque_piece_percent": 65, "daylight_through_a_10_nm_film_percent": 84, "width_of_hyperbolic_range_eV": 0.4, "absorption_of_a_small_sphere_in_water_um2_per_um3": {"400 to 700 nm": 9.3, "700 to 1350 nm": 22}, "mean_interband_ε2_from_800_to_2500_nm": 4.6}, "ground_state": {"method": "r²SCAN+rVV10", "program": "dft", "energy_above_hull_meV_per_atom": 359, "magnetic_order": "none"}, "notes_on_the_results": {"notes": ["The free electrons' plasma energy is 3.23 eV (3.9 across c and 0.7 along c). The plasmon is given for light polarised across c, where the crystal conducts best. That polarisation's ε₁ first rises through zero at 1.72 eV, but with an ε₂ of 2.1 that is too damped to count as a plasmon. With such a loss a zero counts only if its width is under a fifth of its energy, and this one's width is 0.53 eV. The lowest zero that is sharp, or has little loss, is the plasmon at 10.57 eV.", "Up to 8 eV, the mean ε₂ of the transitions between bands has local peaks of 11 at 3.8 eV and 5.3 at 7.6 eV. For light polarised across c, the ε₂ of the transitions between bands is already over 1 at 0.3 eV, the lowest energy that is looked at, so no onset is given. A clear window, in which it stays under 1 just above the plasmon, is looked for only where the plasmon lies under 5 eV.", "At 633 nm, depending on the polarisation, it reflects 11% across c and 7% along c, a contrast of 4 points.", "Between 0.5 and 5 eV, a small sphere of it in water absorbs with its most prominent peak at 1.42 eV, where its cross-section for each volume is 40 μm² per μm³ and ε is −3.1 + 2.6i for the polarisation that absorbs most. The sphere's plasmon needs ε₁ near −3.5 and a small ε₂.", "From 0.3 eV, the lowest energy that is looked at, to 0.70 eV the crystal is hyperbolic: ε₁ is negative for one polarisation and positive for another, and in both larger in size than ε₂. The loss matters least at 0.48 eV, where ε is −73 + 21i across c and 11 + 4.0i along c. Its upper end is set by the positive ε₁, and just beyond it ε is 10 + 11i along c."]}, "run_times": {"this_property": ["r²SCAN+rVV10 single point with independent-particle optics (8 atoms, 392 k-points, 46 empty bands): 12 min on 4 vCPUs (AMD EPYC)."]}}